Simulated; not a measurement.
{"formula": "Ti6Sn5", "space_group": "Immm", "property": "magnetic ground state among collinear orders", "method": {"name": "r²SCAN", "program": "dft", "known_error": "On metals with no moment on V to Ni or in an f shell in our tests, it told rightly whether a magnet has a net moment or is an antiferromagnet in 4 of 7, gave moments to 7 of 18 that have no magnetic order, and made weak magnets' moments several times too large."}, "notes": ["The moments are spins alone, and a site's is that within a sphere whose radius is about 0.4 of its atom's shortest bond.", "A label such as Ti1 counts that element's sites, in the structure's order.", "The values with spin–orbit coupling rest on a further run, with no atom moved and the spins started along c. All the others leave it out.", "A real form can lie above another if it is made at high pressure or temperature. DFT can also misrank two forms, as r²SCAN puts rutile above anatase, and hcp Co above bcc."], "caution": "Some of these results are doubtful; see the notes after them.", "values": {"magnetic_order": "antiferromagnetic", "kind_of_order_is_decided_in_this_method": false, "net_moment_μB_per_formula_unit": 0.0, "site_moments_μB": {"Ti1": [0.45, -0.45], "Ti2": [0.17, -0.17], "Ti3": [0.43, -0.43], "Ti4": [0.33, -0.33, 0.21, -0.21]}, "with_spin_orbit": {"sizes_of_spin_moments_μB": {"Ti": {"from": 0.16, "to": 0.45}}}, "without_it_on_the_same_k_points": {"sizes_of_spin_moments_μB": {"Ti": {"from": 0.16, "to": 0.45}}}, "list_of_orders": [{"order": "the ground state's order (spins opposed in all of the Ti3–Ti4 pairs at 3.07 Å, half of the Ti2–Ti3 pairs at 3.09 Å, all of the Ti3–Ti3 pairs at 4.54 Å, half of the Ti1–Ti3 pairs at 4.73 Å and all of the Ti1–Ti2 pairs at 5.84 Å)", "energy_meV_per_magnetic_atom": -1.5}, {"order": "parallel spins (0.4 μB on only half of the Ti)", "energy_meV_per_magnetic_atom": 0}, {"order": "spins opposed in none of the Ti3–Ti4 pairs at 3.07 Å, all of the Ti2–Ti3 pairs at 3.09 Å, none of the Ti3–Ti3 pairs at 4.54 Å, half of the Ti1–Ti3 pairs at 4.73 Å and all of the Ti1–Ti2 pairs at 5.84 Å (0.2 to 0.5 μB on only 3/4 of the Ti)", "energy_meV_per_magnetic_atom": 0.4}]}, "structure": {"cell": {"a": 5.708, "b": 9.089, "c": 16.578}, "sites": [["Ti", "4e", 0.2343, 0, 0], ["Ti", "4i", 0, 0, 0.3428], ["Ti", "8k", 0.25, 0.25, 0.25], ["Ti", "8l", 0, 0.2715, 0.0859], ["Sn", "4f", 0.255, 0.5, 0], ["Sn", "4i", 0, 0, 0.1695], ["Sn", "4j", 0.5, 0, 0.2929], ["Sn", "8l", 0, 0.3074, 0.3954]], "relaxed_in": "r²SCAN", "starting_structure": "a measured one from the Crystallography Open Database"}, "ground_state": {"method": "r²SCAN", "program": "dft", "energy_above_hull_meV_per_atom": 26}, "notes_on_the_results": {"notes": ["By their coarse meshes of k-points, the list's energies can be several meV off.", "The crystal lies 26 meV per atom above another structure of this formula, a measured one (COD 1528037) in space group P6_3/mmc.", "The magnetic order is undecided, since the lowest states are too close to rank with confidence. One of them has a net moment of 1.7 μB per formula unit, and the values are for another. Spins are parallel out to 3.03 Å, and opposed in all of the Ti3–Ti4 pairs at 3.08 Å and in all of the Ti1–Ti4 pairs at 3.15 Å. That leaves out the Ti atoms with smaller moments. DFT often gives a metal weak moments that the real one lacks, so this one's may not be real.", "This is the lowest state found from 18 collinear starts. The list's distances and energies, per magnetic atom, are from rougher runs with fewer k-points, on the structure relaxed from parallel spins. With the two compared states relaxed and with the full k-points, this state lies 2.1 meV per magnetic atom below parallel spins. The list leaves out further states, from +1.1 up. The atoms that count as magnetic here are 2/3 of the Ti."]}}